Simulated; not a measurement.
{"formula": "C6H5HgN5S2", "space_group": "C2/c", "property": "relaxed structure and formation energy", "method": {"name": "r²SCAN+rVV10", "program": "dft", "known_error": "On molecular and organic crystals with hydrogen in our tests, none with a Hubbard U, it put 14 formation energies 0.1 eV per atom below their measured enthalpies, and made volumes 5% too small, on average. Its competing phases and elements may have used any of our builds. Put on one zero, their energies agreed within 0.13 meV per atom in nine of ten, but about one magnetic run in fifty ended in another state."}, "notes": ["The values with spin–orbit coupling rest on a further run, with no atom moved. All the others leave it out.", "The hull is built from a list of measured and predicted phases of these elements, in the same method. Most of those were relaxed by a learned potential and then loosely by DFT, which in a few left the potential's cell as it was.", "The formation energy leaves out zero-point energy, which matters with so much hydrogen, and in our tests those of compounds rich in N–H bonds lay 0.06 to 0.19 eV per atom below their measured enthalpies.", "An organic compound can lie far above the hull and still keep, since its bonds change only over high barriers.", "The groups are judged by their atoms' distances, and leave out bonds to metals.", "A label such as C1 counts that element's sites, in the structure's order.", "Our list of phases has no other structure of this formula, so none was compared.", "The gap in r²SCAN+rVV10 is typically 20 to 30% too narrow, by our tests."], "structure": {"cell": {"a": 25.074, "b": 5.992, "c": 17.543, "beta": 129.26}, "sites": [["Hg", "8f", 0.0741, 0.1525, 0.1585], ["C", "8f", -0.0026, 0.3075, 0.6172], ["C", "8f", 0.1193, 0.3323, 0.3695], ["C", "8f", 0.1508, 0.3534, 0.4683], ["C", "8f", 0.1521, 0.4286, 0.6632], ["C", "8f", 0.1753, -0.0003, 0.3988], ["C", "8f", 0.1948, 0.1812, 0.5291], ["N", "8f", 0.0152, 0.4923, 0.6405], ["N", "8f", 0.131, 0.1588, 0.3341], ["N", "8f", 0.1421, 0.2372, 0.6607], ["N", "8f", 0.1889, 0.1737, 0.8659], ["N", "8f", 0.207, 0.0059, 0.496], ["H", "8f", 0.0833, 0.4563, 0.3159], ["H", "8f", 0.1416, 0.4961, 0.4962], ["H", "8f", 0.1709, 0.1774, 0.7955], ["H", "8f", 0.2212, 0.183, 0.6076], ["H", "8f", 0.2259, 0.287, 0.9153], ["S", "8f", 0.0337, 0.0519, 0.9179], ["S", "8f", 0.1688, 0.3031, 0.1665]], "relaxed_in": "r²SCAN+rVV10", "before_relaxation": {"source": "a measured one from the Crystallography Open Database", "space_group": "C2/c", "cell": {"a": 25.819, "b": 6.006, "c": 17.924, "beta": 129.06}, "sites": [["Hg", "8f", 0.0772, 0.1406, 0.1611], ["C", "8f", 0.0033, 0.3155, 0.621], ["C", "8f", 0.1189, 0.3219, 0.3682], ["C", "8f", 0.1471, 0.3435, 0.4619], ["C", "8f", 0.1533, 0.4491, 0.6654], ["C", "8f", 0.1764, 0.0022, 0.3979], ["C", "8f", 0.189, 0.1762, 0.5211], ["N", "8f", 0.0186, 0.4961, 0.6392], ["N", "8f", 0.1332, 0.156, 0.3341], ["N", "8f", 0.1472, 0.2621, 0.6671], ["N", "8f", 0.193, 0.1654, 0.8678], ["N", "8f", 0.205, 0.0028, 0.4918], ["H", "8f", 0.0877, 0.428, 0.3251], ["H", "8f", 0.1386, 0.4652, 0.4847], ["H", "8f", 0.176, 0.1734, 0.8084], ["H", "8f", 0.2077, 0.1825, 0.5855], ["H", "8f", 0.2206, 0.2655, 0.9077], ["S", "8f", 0.0244, 0.0552, 0.9049], ["S", "8f", 0.1652, 0.2798, 0.1622]]}}, "values": {"formation_energy_eV_per_atom": 0.06, "energy_above_hull_meV_per_atom": 239, "cohesive_energy_eV_per_atom": 4.61, "band_gap_eV": 2.77, "gap_is_direct": false, "least_direct_gap_eV": 2.78, "density_g_per_cm3": 2.68, "volume_Å3_per_atom": 13.43, "magnetic_order": "none", "formation_energy_with_spin_orbit_eV_per_atom": 0.06, "band_gap_with_spin_orbit_eV": 2.77, "least_direct_gap_with_spin_orbit_eV": 2.79, "covalent_groups_of_non_metals_per_formula_unit": {"CNS": 2, "C4H5N3": 1}, "dimensions_of_bonding": 1, "is_polar": false, "nearest_neighbours_Å": {"N–H": 1.01, "C–H": 1.08, "C–N": 1.17, "C–S": 1.65, "Hg–N": 2.44}, "neighbours": {"Hg": "3 N (1 at 2.44, 1 at 2.49 and 1 at 2.88 Å) and 2 S at 2.45 and 2.46 Å", "C1 and C4": "1 N at 1.17 Å and 1 S at 1.65 Å (N–C–S 175 to 178°)", "C2 and C6": "1 H at 1.08 to 1.09 Å, 1 N at 1.33 to 1.34 Å and 1 C at 1.38 to 1.39 Å (N–C–C 122 to 123°)", "C3": "1 H at 1.08 Å and 2 C at 1.38 and 1.39 Å (C–C–C 116°)", "C5": "3 N (1 at 1.33, 1 at 1.35 and 1 at 1.36 Å)", "N1": "1 C at 1.17 Å and 1 Hg at 2.49 Å (C–N–Hg 157°)", "N2": "2 C at 1.34 and 1.36 Å (118° apart) and 1 Hg at 2.44 Å", "N3": "1 C at 1.17 Å and 1 Hg at 2.88 Å (C–N–Hg 155°)", "N4": "2 H at 1.01 and 1.03 Å (119° apart) and 1 C at 1.33 Å", "N5": "2 C at 1.33 and 1.35 Å (117° apart)", "H1, H2 and H4": "1 C at 1.08 to 1.09 Å", "H3": "1 N at 1.01 Å, facing 1 N at 2.02 Å (N–H···N 170°)", "H5": "1 N at 1.03 Å, facing 1 N at 1.91 Å (N–H···N 178°)", "S1 and S2": "1 C at 1.65 Å and 1 Hg at 2.45 to 2.46 Å (C–S–Hg 98 to 99°)"}, "shortest_distances_of_other_pairs_Å": {"Hg–C": 3.15}, "lowest_mixture_of_other_formulas": [{"formula": "C3H6N6", "space_group": "P2_1/c", "share_of_atoms": 0.447, "formation_energy_eV_per_atom": -0.23}, {"formula": "C", "share_of_atoms": 0.226}, {"formula": "(NH4)2S5", "space_group": "P2_1/c", "share_of_atoms": 0.158, "formation_energy_eV_per_atom": -0.3, "structure_is_from": "the Materials Project"}, {"formula": "HgS", "space_group": "P3_221", "share_of_atoms": 0.105, "formation_energy_eV_per_atom": -0.242, "structure_is_from": "the Materials Project"}, {"formula": "N2", "space_group": "P4_2/mnm", "share_of_atoms": 0.063, "formation_energy_eV_per_atom": -0.047, "structure_is_from": "the Materials Project"}], "energy_above_that_mixture_meV_per_atom": 239}, "measured": ["Measured at 298 K: a = 25.819 Å, b = 6.006 Å, c = 17.924 Å and β = 129.06° (Hoseinzadeh et al., Acta Crystallographica E, 2012; COD 2234535). The relaxed volume is 5.4% smaller. In the measured cell, the relaxed fractional coordinates put every atom but H within 0.21 Å of its measured place, and every H within 0.33 Å. A measured place of H is often rough, above all where it was found with X-rays, which hardly see H and put it too near the atom that it is bonded to. One C atom's nearest N in the measured crystal lies at 1.13 Å, and in the relaxed one those two lie 1.17 Å apart. One Hg atom's 2 nearest S in the measured crystal lie at a mean of 2.40 Å, and in the relaxed one the same atoms lie at a mean of 2.46 Å. Either the calculation or the measurement may be at fault, since published coordinates are often much less sure than the cell.", "Measured: volume 14.20 Å³/atom (298 K, diffraction)."], "notes_on_the_results": {"notes": ["DFT reaches this structure both by itself and after a learned potential has taken the relaxation's first steps. No distortion of lower symmetry was looked for, except any that an order of spins or orbitals brings, so the crystal may be unstable against one.", "Its volume ends 5% smaller than in the measured structure from which it began. The calculation leaves out thermal and zero-point expansion.", "The strongest bonds, judged by their lengths, form chains, and the shortest contact between those is N–H at 1.91 Å. Between atoms other than H it is N–N at 2.94 Å.", "The formation energy is relative to solid Hg, graphite, N₂ molecules, H₂ molecules and orthorhombic S₈.", "No moments survive from a start with parallel spins.", "The band gap is indirect, from Γ to the zone-boundary point k = (1, 0, 0). The least direct gap lies at the zone-boundary point k = (1, 0, 0). Here k is in the reciprocal axes of the conventional cell."]}, "run_times": {"relaxation_and_ground_state": ["The learned potential PET-MAD, first guess at the structure, which DFT may not use (76 atoms): 47 s on 4 vCPUs (AMD EPYC).", "r²SCAN+rVV10 single point, 3 runs (76 atoms): from 8 s (12 k-points) to 21 s (16 k-points, spin-polarised) on 16 vCPUs, summing to 44 s.", "r²SCAN+rVV10 relaxation, 3 runs (76 atoms): from 20 s (12 k-points, 9 steps) to 72 s (16 k-points, 14 steps) on 16 vCPUs, summing to 1.9 min.", "r²SCAN+rVV10 single point with band energies, 3 runs (76 atoms, 16 k-points): from 19 s (bands at 10 k-points) to 39 s (bands at 17 k-points) on 16 vCPUs (Intel Xeon), summing to 87 s.", "r²SCAN+rVV10+SOC single point with band energies (76 atoms, 12 k-points, bands at 10 k-points): 70 s on 16 vCPUs (Intel Xeon).", "Together these used 87 vCPU-minutes."]}}